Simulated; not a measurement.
{"formula": "SrMg9Cu3", "space_group": "C2/m", "property": "Bader charges", "method": {"name": "r²SCAN, with Bader's analysis of the density", "program": "our DFT code", "known_error": "In our tests on over 100 crystals, our DFT code's and VASP's mean charges of an element differed by 0.01 e in the median, and by about 0.3 e at most, in perchlorates, where our DFT code's match a calculation with all the electrons."}, "notes": ["Sites are numbered by element in the order of the structure's list, and are given only where an element's atoms differ by 0.05 e or more.", "A Bader charge is not an oxidation state: in a salt it's usually smaller, and in an alloy it also counts how the atoms share the space.", "Our own script averages the atoms' charges, and gives any maximum of the density on a bond between two like atoms of a non-metal or metalloid to those atoms.", "Electrons between the atoms, as in an electride, count as an atom's unless the density has a maximum there."], "structure": {"cell": {"a": 5.486, "b": 14.381, "c": 7.172, "beta": 108.16}, "sites": [["Sr", "2a", 0, 0, 0], ["Mg", "2c", 0, 0, 0.5], ["Mg", "8j", 0.0859, 0.3864, 0.22], ["Mg", "8j", 0.1426, 0.1827, 0.3314], ["Cu", "2d", 0, 0.5, 0.5], ["Cu", "4e", 0.25, 0.25, 0]], "relaxed_in": "r²SCAN", "starting_structure": "a calculated one from the Alexandria database"}, "values": {"mean_charges_e": {"Sr": 1.21, "Mg": 1.0, "Cu": -3.41}, "charges_of_unlike_sites_e": {"Mg1": 0.91, "Mg2": 1.07, "Mg3": 0.96, "Cu1": -4.26, "Cu2": -2.99}, "mean_basin_volumes_Å3": {"Sr": 21.4, "Mg": 12.1, "Cu": 46.1}}, "ground_state": {"method": "r²SCAN", "program": "our DFT code", "energy_above_hull_meV_per_atom": 58, "magnetic_order": "none"}, "run_times": {"this_property": ["Our DFT code, r²SCAN single point with Bader charges (13 atoms, 375 k-points): 46 s on 16 vCPUs (Intel Xeon)."]}}